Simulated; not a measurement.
{"formula": "ZnSe", "space_group": "P6_3mc", "property": "point defect", "of": {"defect": "interstitial H"}, "method": {"name": "HSE06 supercell at one k-point, with the atoms held where r²SCAN left them after a search in PBEsol, and corrected for its size", "program": "VASP 6.6.1, with our DFT code for the band gap and the permittivities, and pydefect 0.10.1 for the correction", "known_error": "Hydrogen's levels were 0.09 eV from measured ones on average in eight semiconductors."}, "notes": ["Charges from +1 to −1 were calculated, in a supercell of 48 atoms whose images lie 10.4 Å apart. There, at one mean-value k-point, away from Γ, VASP relaxed eleven defect structures with PBEsol, and then, with r²SCAN, the best at each charge that the defect held. A relaxation stops, often at its first step in the second functional, once it is predicted to gain under 4 meV more in the first or 8 meV in the second, and that gain is counted. One that runs out of steps may have up to 50 meV left. The size correction (after Kumagai and Oba) uses a static permittivity of 9.1 to 9.6 by axis.", "Only the nearest neighbours are listed, so longer bonds may be left out.", "The remaining notes are on the crystal's structure and ground state.", "The gap in r²SCAN is typically 20 to 30% too narrow, by our tests."], "caution": "Some of these results are doubtful; see the notes after them.", "values": {"host_band_gap_eV": 2.46, "stable_charges": [1, -1], "transition_levels": [{"charges": "+1/-1", "above_valence_band_eV": 1.68, "below_conduction_band_eV": 0.77}]}, "structure": {"cell": {"a": 4, "c": 6.57}, "sites": [["Zn", "2b", "1/3", "2/3", 0], ["Se", "2b", "1/3", "2/3", 0.374]], "relaxed_in": "r²SCAN", "starting_structure": "a measured one from the Crystallography Open Database"}, "ground_state": {"method": "r²SCAN", "program": "our DFT code", "energy_above_hull_meV_per_atom": 0, "magnetic_order": "none"}, "notes_on_the_results": {"notes": ["VASP then ran HSE06 on four of the defect's structures and on the perfect cell, with the atoms held. Those are the states that were stable in r²SCAN or might become so, and the hybrid hasn't tested any other charge. The valence-band top is the perfect cell's highest level, moved by r²SCAN's step from its k-point to the true top, and the gap of 2.5 eV is HSE06's by our DFT code.", "As the Fermi level rises through the gap, the defect's charge goes from +1 to −1. (+1/−1) lies 1.68 eV above the valence-band top and 0.77 eV below the conduction-band bottom. It takes more than one electron at once (negative U), and there the charge 0 lies 0.51 eV higher.", "Counting from the valence-band top, the study from r²SCAN's energies, in the same gap, has (+1/−1) at 1.54 eV.", "At a charge of +1, it has 1 Se at 1.49 Å, and one Zn atom has moved 0.7 Å away from it. At a charge of −1, it has 2 Zn at 1.72 Å.", "HSE06 often makes so wide a gap too narrow, by a few tenths of an eV or, in the widest, by over 2 eV, so levels may lie further from one edge or both than is given, and one just inside the true gap may be missed.", "Another form of this crystal is 4 meV per atom lower, so this one may be unstable to a distortion that this supercell can't hold."]}, "run_times": {"this_property": ["Our DFT code, r²SCAN single point (4 atoms, 144 k-points): 6 s on 4 vCPUs (AMD EPYC).", "Our DFT code, HSE06 single point (4 atoms, 144 k-points): 9 s on 16 vCPUs (AMD EPYC).", "Our DFT code, r²SCAN single point with band energies (4 atoms, 245 k-points, bands at 4 k-points): 7 s on 4 vCPUs (AMD EPYC).", "Our DFT code, r²SCAN DFPT Γ-point phonons, permittivity and Born charges with their ground state (4 atoms, 196 k-points, further k-points of its own for the field's response): 37 s on 4 vCPUs (AMD EPYC).", "pydefect, finite-size charge corrections, 17 runs: 2 to 3 s each on 4 vCPUs, summing to 39 s.", "Its runs, timed or not, include those on the perfect crystal, and the semilocal search for the defect's structures."]}}